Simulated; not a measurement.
{"formula": "TlHSeO3", "space_group": "P-1", "property": "Bader charges", "method": {"name": "r²SCAN, with Bader's analysis of the density", "program": "our DFT code", "known_error": "In our tests on over 100 crystals, our DFT code's and VASP's mean charges of an element differed by 0.01 e in the median, and by about 0.3 e at most, in perchlorates, where our DFT code's match a calculation with all the electrons."}, "notes": ["A Bader charge is not an oxidation state: in a salt it's usually smaller, and in an alloy it also counts how the atoms share the space.", "Our own script averages the atoms' charges, and gives any maximum of the density on a bond between two like atoms of a non-metal or metalloid to those atoms.", "The values leave out spin–orbit coupling.", "The remaining notes are on the crystal's structure and ground state.", "The gap in r²SCAN is typically 20 to 30% too narrow, by our tests.", "With spin–orbit coupling a gap in r²SCAN is usually too narrow, so it needn't be nearer the real one than the gap without."], "values": {"mean_charges_e": {"Tl": 0.83, "H": 0.64, "Se": 2.0, "O": -1.15}, "mean_basin_volumes_Å3": {"Tl": 28.3, "H": 1.5, "Se": 15.5, "O": 15.7}}, "structure": {"cell": {"a": 5.221, "b": 5.946, "c": 6.668, "alpha": 109.4, "beta": 107.46, "gamma": 89.96}, "sites": [["Tl", "2i", 0.1416, 0.3527, 0.274], ["H", "2i", 0.2459, 0.8999, 0.4615], ["Se", "2i", 0.4448, 0.1749, 0.826], ["O", "2i", 0.2444, 0.8625, 0.1986], ["O", "2i", 0.2577, 0.901, 0.6147], ["O", "2i", 0.3392, 0.3853, 0.716]], "relaxed_in": "r²SCAN", "starting_structure": "a calculated one from the Open Quantum Materials Database"}, "ground_state": {"method": "r²SCAN", "program": "our DFT code", "energy_above_hull_meV_per_atom": 0, "magnetic_order": "none"}, "run_times": {"this_property": ["Our DFT code, r²SCAN single point with Bader charges (12 atoms, 240 k-points): 10 s on 16 vCPUs (Intel Xeon)."]}}